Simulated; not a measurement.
{"film": "amorphous In–Ga oxide (In:Ga = 1:5)", "defect": "one added F", "series": "Added F atoms in amorphous In–Ga oxide (In:Ga = 1:5), from site to site", "method": "Plane-wave PAW DFT in our DFT code, at the one k-point (¼, ¼, ¼) and at the film's own fixed lattice. r²SCAN found the structures, with the middle of a smooth cutoff at 330 eV in the searches and then at 540 eV. HSE06, DD-PBE0 and HISS are single points at those structures, at 510 eV. DD-PBE0 has 1/ε∞ = 0.298 of exact exchange, by the film's calculated ε∞, and HISS is a double range-separated hybrid. An even number of electrons was relaxed without spin, and then tested for a lower magnetic state in r²SCAN, but not in the hybrids. \"HSE06, relaxed\" is no single point, but has each structure converged again in HSE06. At each charge DFT relaxed starting structures about the site. Where a first round of those gave a form of the wanted sort, with an even number of electrons, a learned potential proposed more. The lowest form of that sort was taken, which needn't be the lowest in the cell. Where hops were searched, it then settled, step by step, into any lower minimum that it reaches with its charge kept, either over less than 0.2 eV or, if that minimum is no hop away, by a way no higher than its lowest hop. The film wasn't annealed about it. Only the ion F⁻ was searched, between the film's atoms or in the place of an O that it pushes out. The first starts lay within about 3.5 Å of the chosen O, and were followed wherever they relaxed to. A formation energy has the Fermi level at the same method's conduction edge, counts F from ½F₂ at rest, and has Kumagai and Oba's correction for a charge's images. The edges are from a 2×2×2 mesh through Γ. Electrons that spread over more than a quarter of the atoms are the band's, and give no value. Atoms' charges and spins, lengths and harmonic wavenumbers are r²SCAN's, the last with all but the defect's own atoms held. A free energy adds the ideal gases, those atoms' modes and an O₂'s spin states, less the chosen O's three modes for each O of the film that those atoms include or replace, and no other change in the film's vibrations or edges. To see whether the glass itself had relaxed, each of r²SCAN's forms was undone and relaxed, which can miss a gain. A form one hop away wasn't, and may include one. It's the end of a hop that was recorded, and others may end lower. In, Ga and Zn count as bonded to O, F or N within 2.65, 2.35 and 2.5 Å, and to Cl within 0.35 more. Two anions are bonded within 2.1 Å, or 2.3 with Cl. A metal's count of O leaves out an added O₂. Its bond to O is broken or made if it passes that length by 0.15 Å on both sides. Coordinates are in Å from the middle of the defect's anions, or from the O that has most of a lone hole, as are a form's distances to the chosen site and to other forms. The film's change leaves out any atom that is added or taken out, with its bonds.", "film's_making": "The film is modelled by 8 cubic, periodic and stoichiometric cells of 180 atoms, with no surface and no hydrogen of their own. A learned potential cooled each from a melt, at 10 K/ps from 1,900 to 700 K, at no pressure. r²SCAN relaxed the cells to zero pressure, though a cube keeps a shear stress of about 1 GPa, and aged them: it put a vacancy (neutral, and +2) or a proton at each O, or a hydride beside each metal atom, relaxed, undid that and relaxed again, and kept any form that was over 0.04 eV lower with no O–O or metal–metal bond. A wider search can still find lower ones. A sputtered or ALD film isn't made so, and its structure may differ.", "known_errors": "At 30 sites of ten such defects in three compositions, r²SCAN's search was repeated with up to twice the starts and other random shakes. Of their 55 forms, 51 kept their energy within 0.05 eV. The other four differed by 0.3 to 0.5 eV (20 to 35% of r²SCAN's mean gap), two each way, so a search can miss a lower form. In cells four times as large, relaxed again in r²SCAN at the lower cutoff and with no new search, 55 formation energies moved by 0.13 eV, and 39 levels by 0.12 (root mean squares; both about 9% of that gap). Those of charged added O, of two holes and of two trapped electrons moved by up to 0.5. At the same structures, 16 r²SCAN levels differed in VASP by 0.04 eV, and 47 formation energies by 0.08 (root mean squares; 3 and 6% of that gap).", "lab_check": "No energy or level of this defect in an amorphous film was compared with a measurement, so those and their trends with composition are unchecked. In crystals, the enthalpies of making ZnF₂ and GaF₃ from their metals' oxides and F₂, with O₂ given off, were compared with measured ones, at 298 K and with r²SCAN's harmonic modes. HSE06's were 2.5% off (0.05 eV for each F; a root mean square), within our bar of 0.2 eV, r²SCAN's and DD-PBE0's 3%, and HISS's 6%. HSE06's gap of amorphous InGaZnO₄ is 21% under measured ones, and DD-PBE0's and HISS's are 8 to 9% over.", "cell": {"atoms": "In12 Ga60 O108", "side_Å": 12.96, "film's_density_g/cm³": 5.5}, "site": "cell 5, site 119, an O that was chosen at random, apart from its cell's others", "cell's_gap_eV": {"r²SCAN": 2.15, "HSE06": 3.26, "DD-PBE0": 4.45, "HISS": 4.27, "HSE06, relaxed": 3.32}, "calculated_static_permittivity_in_the_correction": 11.8, "charges": [{"charge": "−1", "starting_structures": "45", "it_is": "a fluoride ion", "its_anions": [{"atom": "F", "its_metals_(and_how_many_O_each_has)": "Ga at 1.87 Å (4 O), Ga at 2.16 Å (4 O)", "Bader_charge_e": -0.8}], "from_the_chosen_site_Å": 6.38, "film's_change": {"furthest_move": "O by 0.66 Å", "move_over_0.5_Å": "2 O and 1 Ga", "bonds_broken": "1 Ga–O", "bonds_made": "1 Ga–O"}, "atoms_within_3.5_Å_xyz": "F 0.00 0.00 0.00; Ga -1.73 0.43 -0.54; Ga 1.78 1.07 0.58; O 2.46 -0.34 -0.47; O 1.18 0.58 2.23; O -2.23 0.49 1.23; O -1.01 1.59 -1.80; O 0.19 -1.07 -2.36; Ga 1.48 -1.88 -1.30; Ga 0.46 0.77 -2.64; O 0.68 2.73 0.60; O 0.74 -2.87 0.04; In -0.78 0.84 2.79; O 1.61 2.07 -1.75; O -2.82 -0.74 -1.43", "its_own_atoms'_wavenumbers_cm⁻¹": [484, 276, 198], "formation_energy_eV": {"r²SCAN": -3.17, "HSE06": -3.16, "DD-PBE0": -3.72, "HISS": -3.78}, "of_which_the_images'_correction_in_r²SCAN_eV": 0.12, "to_add_for_a_free_energy_eV": {"against": "1 bar of F₂", "100 °C": 0.33}}], "notes": ["At charge −1, relaxing in HSE06 led to another structure, with a move of 0.7 Å, so that has no value."], "note_on_the_runs": "A run of rough relaxations has up to four, with the time of all and the steps of the longest.", "run_times": ["rough r²SCAN relaxations of a search, in our DFT code, 13 runs (180 to 181 atoms): 197 to 2,047 s each on 4 vCPUs (AMD EPYC, Intel Xeon).", "relaxations with a learned potential, and not DFT (181 atoms): 8 s on one shared H100.", "r²SCAN relaxation and single point, in our DFT code, 2 runs (180 to 181 atoms): 191 to 201 s each on 8 vCPUs (AMD EPYC).", "single points in HSE06, DD-PBE0, HISS, with the search for lower states, in our DFT code, 2 runs (180 to 181 atoms): 40 to 46 s each on one H100.", "HSE06 relaxation and single point, in our DFT code, 2 runs (180 to 181 atoms): 22 to 28 s each on one H100.", "r²SCAN force constants by finite differences, in our DFT code, 2 runs (180 to 181 atoms): 686 to 1,546 s each on 8 vCPUs (Intel Xeon).", "the molecule F₂ in each method, with its modes, in our DFT code (2 atoms): 280 s on 8 vCPUs (Intel Xeon).", "rough r²SCAN relaxations of a search, in our DFT code (180 atoms): 43 s on 8 vCPUs (AMD EPYC).", "single points in r²SCAN, HSE06, DD-PBE0, HISS, with the search for lower states, in our DFT code (180 atoms): 133 s on one H100.", "single points in HSE06, with the search for lower states, in our DFT code (180 atoms): 40 s on one H100."]}